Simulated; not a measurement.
{"formula": "Sr3Mg2Cu2Sb4", "space_group": "P-3m1", "property": "surface energy and band edges", "of": {"face": "(1 0 -1 0)", "termination": "half a plane of Sr, with MgCuSb2 at 1.32 Å beneath it as cut"}, "method": {"name": "r²SCAN+rVV10 on a slab, with HSE06 for the band edges that are marked so", "program": "dft", "known_error": "In our tests on ten faces, ionisation energies were on average 0.4 eV off in HSE06 and 0.8 in r²SCAN, and up to 1.1 and 1.7 too low (MgO), and seven faces' affinities 0.3 and 0.4 eV off on average, and up to 0.9 and 1.2; the surface energy is untested."}, "notes": ["The cut leaves half of one plane on each side, and a face that ends in a whole plane can have very different values.", "The slab is bare and stoichiometric. A learned potential (PET-OMat) chose its cut and starting positions, from which r²SCAN+rVV10 relaxed it, with its middle held. A reconstruction may have been missed.", "The remaining notes are on the crystal's structure and ground state.", "With spin–orbit coupling a gap in r²SCAN+rVV10 is usually too narrow, so it needn't be nearer the real one than the gap without."], "caution": "Some of these results are doubtful; see the notes after them.", "structure": {"cell": {"a": 4.58, "c": 16.632}, "sites": [["Sr", "1a", 0, 0, 0], ["Sr", "2c", 0, 0, 0.2612], ["Mg", "2d", "1/3", "2/3", 0.4408], ["Cu", "2d", "1/3", "2/3", 0.8687], ["Sb", "2d", "1/3", "2/3", 0.1305], ["Sb", "2d", "1/3", "2/3", 0.6158]], "relaxed_in": "r²SCAN+rVV10", "starting_structure": "a calculated one from the Alexandria database", "slab": {"atoms": 110, "thickness_A": 19.8, "surface_cell": {"a": 9.16, "b": 16.63, "gamma": 90.0}}}, "values": {"surface_energy_J_per_m2": 1.02, "ionisation_energy_eV": 2.26, "electron_affinity_eV": 1.8, "ionisation_energy_hse06_eV": 2.38, "electron_affinity_hse06_eV": 1.62, "gap_at_face_eV": 0.46, "tensile_surface_stress_averaged_over_directions_N_per_m": -0.3, "outer_atoms_move_out_from_slab_middle_A": {"Sr": {"least": -0.41, "greatest": -0.29}}}, "ground_state": {"method": "r²SCAN+rVV10", "program": "dft", "energy_above_hull_meV_per_atom": 11, "magnetic_order": "none"}, "notes_on_the_results": {"notes": ["The cut breaks 11.8 Sr–Sb (3.34 to 3.42 Å), 2.6 Cu–Sb (2.64 Å) and 2.6 Mg–Sb (2.81 Å) bonds per nm², besides 7.9 Sr–Cu (3.42 to 3.43 Å) and 1.3 Mg–Mg (3.30 Å) contacts, for the two new faces together.", "The values leave out spin–orbit coupling, which takes the crystal's gap from 0.46 to 0.33 eV, and can move both band edges.", "Another cut of this face, which the learned potential puts about as low or lower, wasn't calculated to the end or failed a check.", "The remaining notes are on the crystal's structure and ground state.", "In r²SCAN+rVV10, a gap as narrow as this crystal's is often half the real one, or less."]}, "run_times": {"this_property": ["The learned potential PET-OMat, first guess at the structure, which DFT may not use (11 atoms): 12 s on 4 vCPUs (AMD EPYC).", "The learned potential PET-OMat, screening and relaxations of candidate slabs, 4 runs (at most 128 atoms): from 32 s (1 face) to 5.2 min (13 faces) on 16 vCPUs (AMD EPYC), summing to 7.7 min.", "r²SCAN+rVV10 relaxation in a fixed cell (11 atoms, 25 k-points, cell with vacuum, 4 steps): 13 s on 4 vCPUs (AMD EPYC).", "r²SCAN+rVV10 relaxation in a fixed cell, 5 runs (cell with vacuum): from 13 s (22 atoms, 25 k-points, 2 steps) to 3.9 min (110 atoms, 6 k-points, 7 steps) on 16 vCPUs (AMD EPYC), summing to 7.4 min.", "r²SCAN+rVV10 single point, 5 runs (11 atoms): from 10 s (16 k-points, cell with vacuum) to 25 s (126 k-points) on 4 vCPUs (AMD EPYC), summing to 83 s.", "r²SCAN+rVV10 single point, 11 runs: from 10 s (22 atoms, 49 k-points, cell with vacuum) to 3.3 min (55 atoms, 48 k-points, cell with vacuum) on 16 vCPUs (AMD EPYC), summing to 12 min.", "r²SCAN+rVV10 single point with band energies, 3 runs (cell with vacuum): from 15 s (22 atoms, 49 k-points, bands at 12 k-points) to 6.7 min (110 atoms, 8 k-points, bands at 14 k-points) on 16 vCPUs (AMD EPYC), summing to 9.2 min.", "r²SCAN+rVV10 single point with band energies, 2 runs (11 atoms, bands at 1 k-point): 10 s (72 k-points) and 10 s (98 k-points) on 4 vCPUs (AMD EPYC).", "HSE06 single point (11 atoms, 72 k-points): 26 s on 16 vCPUs (AMD EPYC).", "HSE06 single point, 3 runs (cell with vacuum): from 14 s (11 atoms, 16 k-points) to 2.6 min (66 atoms, 2 k-points) on 16 vCPUs (AMD EPYC), summing to 4.8 min.", "Together these used 11 vCPU-hours.", "These runs were for 4 cuts of its faces together."]}}